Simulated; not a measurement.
{"formula": "WB", "space_group": "Cmcm", "property": "dilute substitutional solute", "of": {"solute": "Cu"}, "method": {"name": "r²SCAN supercell, relaxed in a fixed cell and corrected for its strain", "program": "dft", "known_error": "In pure non-magnetic metals, plain r²SCAN missed 22 measured heats of solution by 0.13 eV on average and up to 0.5, 32 changes of volume by 0.6 Å³ and up to 3.8, with transition metals' the worst, and 18 bindings with a vacancy by 0.07 eV and up to 0.2, and all three heats at saturation were 0.3 to 0.7 eV too high; no compound was checked."}, "notes": ["One atom of Cu took the place of one of W or B in a supercell of 72 atoms that repeats every 9.5 Å, and the atoms were relaxed in the fixed cell. Each of two unlike sites was calculated.", "The values leave out spin–orbit coupling.", "The remaining notes are on the crystal's structure and ground state.", "A real form can lie above another if it is made at high pressure or temperature. DFT can also misrank two forms, as r²SCAN puts rutile above anatase, and hcp Co above bcc."], "values": {"replaces": "W", "heat_of_solution_from_its_element_eV": 0.97, "chemical_potential_of_the_replaced_atom_for_that_heat_from_its_element_eV": -0.35, "heat_of_solution_at_saturation_eV": 0.97, "change_of_volume_Å3_per_solute_atom": -2.0}, "structure": {"cell": {"a": 3.161, "b": 8.456, "c": 3.096}, "sites": [["W", "4c", 0, 0.1446, 0.25], ["B", "4c", 0, 0.4387, 0.25]], "relaxed_in": "r²SCAN", "starting_structure": "a calculated one from the Materials Project"}, "ground_state": {"method": "r²SCAN", "program": "dft", "energy_above_hull_meV_per_atom": 15, "magnetic_order": "none"}, "notes_on_the_results": {"notes": ["Its heat of solution on W is 0.97 eV, counted from fcc Cu (space group Fm-3m). That is for the growth of the host that favours the solute most, with a chemical potential, counted from the element at 0 K, of −0.35 eV for W, in equilibrium with solid WB₂ from our own calculations. The heat would be 1.40 eV on B, in the growth that favours each. So those differences needn't be site preferences. The Cu prefers the site of W to that of B by 0.72 eV where the host is grown poorest in W, and the site of W to that of B by 0.15 eV where it is poorest in B. None of the compounds of Cu that were calculated would form first in that growth, so the heat at saturation is the same. The higher the heat at saturation, the less dissolves.", "With the Cu on W, relaxing moves the nearest atoms: 7 B by 0.03 Å inwards on average. The Cu ends 0.06 Å off the site, and as nearest neighbours has 7 B at 2.31 to 2.42 Å. By the cell's stress and the host's bulk modulus, each atom of Cu would shrink the crystal by 2.0 Å³, or 20% of a mean atom's volume. The Cu has next to no moment.", "On B the Cu would change the volume by +6.9 Å³, and has 2 B at 2.00 Å.", "No site between the atoms was calculated. Each cell was relaxed again after the Cu had been pushed 0.3 Å off its place, so that no symmetry could hold it. That gained no more than 0.02 eV. A lower form may still have been missed. Zero-point motion and the entropy of vibrations are left out.", "The remaining notes are on the crystal's structure and ground state.", "The crystal lies 15 meV per atom above another structure of this formula, a measured one (COD 9008954) in space group I4_1/amd."]}, "run_times": {"this_property": ["Choice of a supercell: 4 s on 16 vCPUs (AMD EPYC).", "r²SCAN single point, 3 runs (4 atoms, 3,780 k-points): 32 to 61 s each on 4 vCPUs (Intel Xeon), summing to 2.2 min.", "r²SCAN single point, 4 runs (72 atoms): from 57 s (3×3×3 k-mesh, spin-polarised) to 4.2 min (210 k-points) on 16 vCPUs (AMD EPYC), summing to 10 min.", "r²SCAN relaxation in a fixed cell, 6 runs (72 atoms, 3×3×3 k-mesh): from 45 s (4 steps) to 73 s (6 steps) on 16 vCPUs (AMD EPYC), summing to 5.9 min.", "Together these used 4.5 vCPU-hours.", "Its runs, timed or not, include those on the perfect crystal, but not any shared ones behind its elements' energies and its competing phases."]}}